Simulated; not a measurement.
{"formula": "ScPt", "space_group": "Pm-3m", "property": "surface energy and work function", "of": {"face": "(1 1 1)", "termination": "half a plane of Pt, with Sc at 0.95 Å beneath it as cut"}, "method": {"name": "r²SCAN on a slab", "program": "dft", "known_error": "In our r²SCAN tests, work functions were 0.2 eV too low on average and up to 0.7 (37 faces of 16 crystals), and five elements' mean surface energies within 21% of measurement; compounds' are untested."}, "notes": ["The surface stress is rough: in our test on one face of a metal, it went from 0.8 to 1.9 N/m with the mesh and the thickness.", "The cut leaves half of one plane on each side, and a face that ends in a whole plane can have very different values.", "The cut breaks 32.1 Sc–Pt (2.84 Å), 16.1 Pt–Pt (3.28 Å) and 16.1 Sc–Sc (3.28 Å) bonds per nm², for the two new faces together.", "The slab is bare and stoichiometric. A learned potential (PET-OMat) chose its cut and starting positions, from which r²SCAN relaxed it. A reconstruction may have been missed, and no other thickness was tried.", "The values leave out spin–orbit coupling.", "The remaining notes are on the crystal's structure and ground state.", "A real form can lie above another if it is made at high pressure or temperature. DFT can also misrank two forms, as r²SCAN puts rutile above anatase, and hcp Co above bcc."], "caution": "The crystal's structure or ground state is in some doubt; see the notes after the results.", "values": {"surface_energy_J_per_m2": 1.46, "work_function_eV": 3.54, "tensile_surface_stress_averaged_over_directions_N_per_m": 1.9, "outer_atoms_move_out_from_slab_middle_A": {"Pt": -0.42}}, "structure": {"cell": {"a": 3.285}, "sites": [["Sc", "1a", 0, 0, 0], ["Pt", "1b", 0.5, 0.5, 0.5]], "relaxed_in": "r²SCAN", "starting_structure": "a measured one from the Crystallography Open Database", "slab": {"atoms": 32, "thickness_A": 15.2, "surface_cell": {"a": 4.65, "b": 8.05, "gamma": 90.0}}}, "ground_state": {"method": "r²SCAN", "program": "dft", "energy_above_hull_meV_per_atom": 15, "magnetic_order": "none"}, "notes_on_the_results": {"notes": ["Another cut of this face gives 1.5 J/m², as the mean of its two sides.", "Another cut of this face gives 1.49 J/m².", "The remaining notes are on the crystal's structure and ground state.", "The crystal lies 15 meV per atom above another structure of this formula, one from OQMD in space group Cmcm."]}, "run_times": {"this_property": ["The learned potential PET-OMat, first guess at the structure, which DFT may not use (2 atoms): 11 s on 4 vCPUs (AMD EPYC).", "The learned potential PET-OMat, screening and relaxations of candidate slabs, 3 runs (at most 112 atoms): from 20 s (1 face) to 50 s (7 faces) on 16 vCPUs (AMD EPYC), summing to 95 s.", "r²SCAN relaxation in a fixed cell, 6 runs (cell with vacuum): from 13 s (10 atoms, 121 k-points, 4 steps) to 50 s (32 atoms, 40 k-points, 5 steps) on 16 vCPUs (AMD EPYC), summing to 2.7 min.", "r²SCAN single point, 4 runs (cell with vacuum): from 21 s (14 atoms, 204 k-points) to 49 s (32 atoms, 84 k-points) on 16 vCPUs (AMD EPYC), summing to 2.2 min.", "r²SCAN single point, 7 runs: from 11 s (2 atoms, 5,780 k-points) to 52 s (4 atoms, 2,940 k-points) on 4 vCPUs (AMD EPYC), summing to 3.4 min.", "Together these used 2.0 vCPU-hours.", "These runs were for 6 cuts of its faces together."]}}